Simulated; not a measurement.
{"formula": "La5Rh2Sb", "space_group": "I4/mcm", "property": "Mössbauer parameters", "of": {"nucleus": "121Sb"}, "method": {"name": "r²SCAN", "program": "dft", "known_error": "In our tests its isomer shifts missed 16 measured ones by 0.5 mm/s on average, and its quadrupole couplings missed 83 measured ones of various elements, three of them Sb's, by 10% in the median."}, "notes": ["The parameters are for atoms at rest. Velocities are for the γ ray of 37.13 keV. The coupling is eQVzz, for the ground level's tabulated quadrupole moment Q of −543 mb (Stone, IAEA, INDC(NDS)-0833, 2021).", "The hyperfine field rests on the calculated magnetic order, leaves out its orbital and dipolar parts, and isn't given as a value. At Sb in Pd₂MnSb it was 15% too large (Phys. Rev. C 13, OSTI 7362589).", "The isomer shift is against InSb, from the density at the nucleus by a straight line that is fitted to the measured shifts of 16 sites. In our tests that line put InSb itself at +0.47 mm/s, and not at zero. How well it ranks similar crystals hasn't been tested.", "Spin–orbit coupling is left out, which can move the gradients at and beside Sb. In our tests it moved some heavy elements' by next to nothing, and Bi's in Bi₂Se₃ by over half.", "The gradients are those of the magnetic state, whose order, uneven filling of the orbitals or slight distortion can give a site a gradient or an asymmetry that the structure's symmetry forbids."], "caution": "The crystal's structure or ground state is in some doubt; see the notes after the results.", "structure": {"cell": {"a": 8.168, "c": 13.892}, "sites": [["La", "4c", 0, 0, 0], ["La", "16l", 0.1579, 0.6579, 0.1353], ["Rh", "8h", 0.3559, 0.8559, 0], ["Sb", "4a", 0, 0, 0.25]], "relaxed_in": "r²SCAN", "starting_structure": "a calculated one, made by putting other elements into a structure from the Materials Project or the Crystallography Open Database and relaxing it with the learned potential PET-OMat"}, "values": {"sites": {"Sb": {"isomer_shift_mm_per_s": 1.42, "quadrupole_coupling_mm_per_s": 0.52, "Vzz_1e21_V_per_m2": -1.19, "asymmetry": 0, "Vzz_axis": "along c (towards a neighbouring La)", "contact_hyperfine_field_T": null}}}, "ground_state": {"method": "r²SCAN", "program": "dft", "energy_above_hull_meV_per_atom": 34, "magnetic_order": "ferromagnetic", "kind_of_order_is_decided_in_this_method": false}, "notes_on_the_results": {"notes": ["At Sb the calculation gives a contact hyperfine field of −0.2 T, counted as positive along the crystal's net spin moment.", "By Löwdin's projections, Sb's valence shell holds 1.53 s and 3.84 p electrons, of which the p orbital along the axis of Vzz holds 1.27 electrons, and the two across it 1.28 each on average. These counts move charge from anions to cations, so they compare only between sites with like neighbours, and to about 0.03 electron. In our tests an imbalance of under 0.2 electron followed the gradient poorly. In a few test crystals an s electron was worth about −19 mm/s of shift, and a p electron +1.", "The remaining notes are on the crystal's structure and ground state.", "The magnetic order is undecided, since the lowest states are too close to rank with confidence. DFT often gives a metal weak moments that the real one lacks, so this one's may not be real."]}, "run_times": {"this_property": ["r²SCAN single point with electric field gradients, 2 runs (16 atoms, spin-polarised): 38 s (200 k-points) and 92 s (432 k-points) on 16 vCPUs (AMD EPYC).", "r²SCAN single point (16 atoms, 200 k-points, spin-polarised): 82 s on 16 vCPUs (AMD EPYC).", "Together these used 57 vCPU-minutes."]}}